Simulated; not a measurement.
{"formula": "KPbCoBr5", "space_group": "C2/c", "property": "magnetic ground state among collinear orders", "method": {"name": "r²SCAN+U+rVV10 (U = 2.3 eV on Co)", "program": "dft", "known_error": "On oxides and halides with a U in our tests, it told rightly whether a magnet has a net moment or is an antiferromagnet in 158 of 184, missed measured ordered moments by 0.3 μB on average, and gave an order to 10 of 11 that really have none. Its competing phases and elements may have used any of our builds. Put on one zero, their energies agreed within 0.13 meV per atom in nine of ten, but about one magnetic run in fifty ended in another state."}, "notes": ["The moments are spins alone, and a site's is that within a sphere whose radius is about 0.4 of its atom's shortest bond.", "A label such as Br2 counts that element's sites, in the structure's order.", "The values with spin–orbit coupling rest on a further run, with no atom moved and the spins started along c. All the others leave it out.", "In our tests on five chlorides and bromides, the gap in r²SCAN with a U was up to 1.5 eV too narrow.", "With spin–orbit coupling a gap in r²SCAN+U+rVV10 is usually too narrow, so it needn't be nearer the real one than the gap without."], "caution": "Some of these results are doubtful; see the notes after them.", "structure": {"cell": {"a": 9.384, "b": 12.608, "c": 10.227, "beta": 113.42}, "sites": [["K", "4e", 0, 0.3618, 0.25], ["Pb", "4a", 0, 0, 0], ["Co", "4e", 0, 0.6834, 0.25], ["Br", "4e", 0, 0.1098, 0.25], ["Br", "8f", 0.1362, 0.2108, 0.6399], ["Br", "8f", 0.1675, 0.4279, 0.9455]], "relaxed_in": "r²SCAN+U+rVV10 (U = 2.3 eV on Co)", "starting_structure": "a calculated one from the Alexandria database"}, "values": {"magnetic_order": "antiferromagnetic", "kind_of_order_is_decided_in_this_method": true, "net_moment_μB_per_formula_unit": 0.0, "site_moments_μB": {"Co": [2.61, -2.61], "Br2": [0.04, -0.04], "Br3": [0.04, -0.04]}, "with_spin_orbit": {"sizes_of_spin_moments_μB": {"Co": 2.61}}, "without_it_on_the_same_k_points": {"sizes_of_spin_moments_μB": {"Co": 2.61}}, "list_of_orders": [{"order": "spins opposed in half of the Co–Co pairs at 5.65 Å and none at 6.90 Å", "energy_meV_per_magnetic_atom": -0.8}, {"order": "spins opposed in none of the Co–Co pairs at 5.65 Å and all at 6.90 Å", "energy_meV_per_magnetic_atom": -0.7}, {"order": "the ground state's order (spins opposed in all of the Co–Co pairs at 5.65 Å and all at 6.90 Å)", "energy_meV_per_magnetic_atom": -0.7}, {"order": "spins opposed in half of the Co–Co pairs at 5.65 Å and half at 6.90 Å", "energy_meV_per_magnetic_atom": -0.6}, {"order": "parallel spins", "energy_meV_per_magnetic_atom": 0}]}, "ground_state": {"method": "r²SCAN+U+rVV10", "program": "dft", "energy_above_hull_meV_per_atom": 58}, "notes_on_the_results": {"notes": ["By their coarse meshes of k-points, the list's energies can be several meV off.", "The lowest orders that were compared lie within 1 meV per magnetic atom of each other, so in this method the crystal would order only below about 10 K, if at all, unless other pairs of spins couple more strongly.", "Spins are opposed in all of the Co–Co pairs at 5.65 Å and in all at 6.90 Å. The spins form alternating (001) layers, 4.7 Å apart.", "This is the lowest state found from ten collinear starts. The list's distances and energies, per Co, are from rougher runs with fewer k-points, on the structure relaxed from parallel spins. With the full k-points, and relaxed only where that promised a gain, this state lies 0.7 meV per Co below parallel spins. Relaxing this order promised next to no gain, so its structure is the one to which the parallel start relaxed. The order that is lowest in the list has no final run to set against this one, so the pattern of the opposed spins is in doubt. The list leaves out further states, from −0.6 up.", "The electrons with a U may settle in several states, and this is the lowest that a search found in this cell."]}}